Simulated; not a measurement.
{"formula": "PdSeO3", "space_group": "C2/m", "property": "lattice thermal conductivity", "of": {"temperature_K": 300}, "method": {"name": "the phonons' Boltzmann equation with three-phonon, four-phonon and isotope scattering, and wave-like tunnelling between branches, on forces from r²SCAN+rVV10", "program": "The DFT code, phono3py 4.13 and FourPhonon 1.3, with our own scripts for the force constants", "known_error": "In our test of r²SCAN+rVV10 near 300 K on 14 crystals of layers or chains, and none of molecules, it was typically a factor of 1.4 from the measured value, and mostly too high."}, "notes": ["The crystal is taken as perfectly ordered, and any mixing of its elements on one kind of site, as in a solid solution, would usually lower the conductivity, and greatly if their masses differ widely.", "The conductivity is a mean over directions, for the perfect lattice as it is at 0 K, whether or not that survives to this temperature.", "The force constants were fitted to the forces in 142 randomly displaced supercells, with Born charges found by perturbation theory with r²SCAN.", "Across weak bonds the value is the least sure: in three layered crystals, other random supercells moved it by 11 to 24%, and the ratio of the best direction to the worst by up to 37%.", "The strongest bonds set the cubic forces' share, which says little of a loosely held atom.", "The carriers' medians are weighted by the heat that each mode carries, and that of the free path needn't be the product of the other two. These medians follow whichever modes still carry the heat, so more scattering can raise them.", "The carriers' speed along a direction is only its part that way, and the figures that name no direction are of the mean.", "Branches are counted from the lowest at each wavevector.", "The phonons' mesh has 882 wavevectors, and a listed mode's share of the heat is that of all its equivalent wavevectors together. The modes nearest Γ also stand for the longer waves that the mesh misses, so their shares, and those of the lowest frequencies, depend on the mesh. The four-phonon rates are sampled at random, so the lifetime and share of a mode that is scattered mostly that way can be far off.", "Tunnelling between branches is in the conductivity, and is left out of the shares of the heat and of the medians.", "The grains' walls are taken to scatter every phonon. The values by axis within one grain have the bulk crystal's tunnelling.", "An element's sites are numbered in the order in which the structure lists them.", "Wavevectors q are in the reciprocal axes of the conventional cell. After ≡ comes the shortest equivalent one."], "caution": "The crystal's structure or ground state is in some doubt; see the notes after the results.", "structure": {"cell": {"a": 6.582, "b": 7.082, "c": 7.017, "beta": 117.35}, "sites": [["Pd", "4e", 0.25, 0.25, 0], ["Se", "4i", 0.1691, 0, 0.3556], ["O", "4i", 0.1136, 0, 0.8655], ["O", "8j", 0.2244, 0.3083, 0.7096]], "relaxed_in": "r²SCAN+rVV10", "starting_structure": "a calculated one from the Materials Project"}, "values": {"conductivity_W_per_m_K": 4.3, "conductivity_by_axis_W_per_m_K": {"a": 3.3, "b": 7.9, "c": 2.2}, "principal_conductivities_W_per_m_K": [1.8, 3.3, 7.9], "isotopically_pure_conductivity_W_per_m_K": 4.4, "conductivity_in_100_nm_grains_W_per_m_K": 3.3, "conductivity_by_axis_within_one_100_nm_grain_W_per_m_K": {"a": 2.5, "b": 6.1, "c": 1.6}, "frequency_below_which_heat_is_carried_in_100_nm_grains_cm-1": {"50%": 61, "90%": 239}, "percent_of_heat_by_the_lowest_three_branches_in_100_nm_grains": 67, "lattice_thermal_diffusivity_mm2_per_s": 2.0, "isochoric_heat_capacity_MJ_per_m3_K": 2.16, "heat_carriers": {"median_free_path_nm": 19, "median_speed_km_per_s": 2.1, "median_lifetime_ps": 7.7, "percent_of_heat_capacity_that_carries_half_the_heat": 2.3}, "heat_carriers_along_the_best_direction": {"median_speed_km_per_s": 2.0, "median_lifetime_ps": 7.0, "percent_of_heat_capacity_that_carries_half_the_heat": 1.6}, "heat_carriers_along_the_worst_direction": {"median_speed_km_per_s": 1.3, "median_lifetime_ps": 17, "percent_of_heat_capacity_that_carries_half_the_heat": 0.41}, "frequency_below_which_heat_is_carried_cm-1": {"50%": 50, "90%": 207}, "percent_of_heat_by_frequency_cm-1": {"0 to 50": 49, "50 to 100": 29, "100 to 150": 7, "150 to 200": 5, "200 to 250": 4, "250 to 300": 3, "over 300": 4}, "percent_of_heat_by_branch": {"1": 23, "2": 23, "3": 29, "4": 3, "5": 2, "6": 4, "7 to 30": 16}, "modes_that_carry_the_most_heat": [{"branch": 3, "at": "q = (0, 1/7, 0)", "equivalent_wavevectors": 2, "frequency_cm-1": 33, "speed_km_per_s": 4.8, "lifetime_ps": 31, "percent_of_heat": 2.2}, {"branch": 3, "at": "q = (1/9, 1/7, 0)", "equivalent_wavevectors": 4, "frequency_cm-1": 40, "speed_km_per_s": 4.5, "lifetime_ps": 21, "percent_of_heat": 2.2}, {"branch": 1, "at": "q = (0, 1/7, 0)", "equivalent_wavevectors": 2, "frequency_cm-1": 15, "speed_km_per_s": 2.2, "lifetime_ps": 93, "percent_of_heat": 1.5}, {"branch": 3, "at": "q = (1/9, 1/7, −1/7)", "equivalent_wavevectors": 4, "frequency_cm-1": 41, "speed_km_per_s": 4.3, "lifetime_ps": 15, "percent_of_heat": 1.4}, {"branch": 2, "at": "q = (1/9, 0, 0)", "equivalent_wavevectors": 2, "frequency_cm-1": 14, "speed_km_per_s": 2.2, "lifetime_ps": 110, "percent_of_heat": 1.4}, {"branch": 3, "at": "q = (0, 1/7, 1/7)", "equivalent_wavevectors": 4, "frequency_cm-1": 38, "speed_km_per_s": 4.0, "lifetime_ps": 16, "percent_of_heat": 1.4}, {"branch": 1, "at": "q = (1/9, 1/7, −1/7)", "equivalent_wavevectors": 4, "frequency_cm-1": 15, "speed_km_per_s": 2.2, "lifetime_ps": 47, "percent_of_heat": 1.2}, {"branch": 3, "at": "q = (1/9, 0, −1/7)", "equivalent_wavevectors": 2, "frequency_cm-1": 24, "speed_km_per_s": 3.0, "lifetime_ps": 43, "percent_of_heat": 1.2}], "heat_capacity_weighted_anharmonic_linewidth_percent_of_frequency": 2.0, "cubic_forces_at_classical_thermal_displacements_percent_of_harmonic": 15, "four_phonon_percent_of_heat_carrying_phonons_scattering": 18, "tunnelling_percent_of_conductivity": 5}, "ground_state": {"method": "r²SCAN+rVV10", "program": "dft", "energy_above_hull_meV_per_atom": 7, "magnetic_order": "none"}, "notes_on_the_results": {"notes": ["The direction of the lowest principal value lies 4° from the normal to a and b.", "The conductivity would be 26% higher without four-phonon scattering, and 4% lower in the relaxation-time approximation.", "Our own correction for the longest sound waves, which phono3py's mesh samples poorly, gives 9% of the conductivity.", "Tunnelling isn't calculated again for the mean values without four-phonon scattering, with one isotope of each element and in grains, but is held at 0.19 W/(m K).", "By the fitted force constants, the lowest optical mode at Γ is 92 cm⁻¹, with 78% of its kinetic energy on O (78% on O2) and 22% on Se; and the lowest mode of the waves that double the cell, at the zone-boundary point q = (1, 0, 0) ≡ (0, 1, 0), is 25 cm⁻¹, with 56% of its kinetic energy on Pd, 33% on O (30% on O2) and 11% on Se. Under 40 cm⁻¹ the fit can be off by tens of cm⁻¹, and can hide a weak instability.", "A separate calculation of its harmonic spectrum, by frozen waves, found no imaginary mode at its own wavevectors.", "The remaining notes are on the crystal's structure and ground state.", "In our tests on compounds of Rh, Ir, Pd, Pt or Au with oxygen or a halogen, so narrow a gap in r²SCAN+rVV10 was typically 45 to 65% narrower than HSE06's, which may itself be too wide."]}, "run_times": {"this_property": ["Drawing of randomly displaced supercells: 2 s on 4 vCPUs (AMD EPYC).", "r²SCAN+rVV10 single point, 146 runs: from 7 s (30 atoms, 16 k-points) to 40 s (50 atoms, 36 k-points) on 16 vCPUs, summing to 34 min.", "r²SCAN DFPT permittivity and Born charges with their ground state (10 atoms, 288 k-points, further k-points of its own for the field's response): 62 s on 16 vCPUs (AMD EPYC).", "phono3py and FourPhonon, phonon Boltzmann transport with three-phonon scattering and randomly sampled four-phonon processes, after a fit of force constants to given forces (10 atoms, 882 three-phonon q-points): 4.8 min on 16 vCPUs (Intel Xeon).", "Together these used 11 vCPU-hours."]}}